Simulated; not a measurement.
{"formula": "CaIn2", "space_group": "Imma", "property": "relaxed structure and formation energy", "method": {"name": "r²SCAN", "program": "dft", "known_error": "On alloys and other crystals with few anions or none in our tests, it missed measured formation enthalpies by 0.05 eV per atom and volumes by 1.5% on average. Its competing phases and elements may have used any of our builds. Put on one zero, their energies agreed within 0.13 meV per atom in nine of ten, but about one magnetic run in fifty ended in another state."}, "notes": ["A learned potential took the relaxation's first steps, and DFT finished it. No distortion of lower symmetry was looked for, except any that an order of spins or orbitals brings, so the crystal may be unstable against one.", "The hull is built from a list of measured and predicted phases of these elements, in the same method. Most of those were relaxed by a learned potential and then loosely by DFT, which in a few left the potential's cell as it was.", "The states at the Fermi level are averaged over about 0.1 eV.", "The formation energy is relative to fcc Ca and tetragonal In."], "caution": "Some of these results are doubtful; see the notes after them.", "structure": {"cell": {"a": 4.971, "b": 7.729, "c": 8.531}, "sites": [["Ca", "4e", 0, 0.25, 0.0382], ["In", "8h", 0, 0.0516, 0.6624]], "relaxed_in": "r²SCAN", "before_relaxation": {"source": "a calculated one from the Alexandria database", "space_group": "Imma", "cell": {"a": 4.956, "b": 7.676, "c": 8.761}, "sites": [["Ca", "4e", 0, 0.25, 0.0403], ["In", "8h", 0, 0.047, 0.6617]]}}, "values": {"formation_energy_eV_per_atom": -0.533, "energy_above_hull_meV_per_atom": 61, "cohesive_energy_eV_per_atom": 2.83, "band_gap_eV": 0.0, "states_at_fermi_level_per_eV_per_atom": 0.35, "unenhanced_sommerfeld_coefficient_mJ_per_K2_per_mol_of_atoms": 0.82, "density_g_per_cm3": 5.47, "volume_Å3_per_atom": 27.32, "magnetic_order": "none", "dimensions_of_bonding": 3, "is_polar": false, "nearest_neighbours_Å": {"In–In": 2.88, "Ca–In": 3.38}, "neighbours": {"Ca": "12 In at 3.38 to 3.57 Å and 2 Ca at 3.92 Å", "In": "4 In (1 at 2.88, 2 at 2.90 and 1 at 3.07 Å) and 6 Ca at 3.38 to 3.57 Å"}, "lowest_mixture_of_other_formulas": [{"formula": "Ca3In5", "space_group": "Cmcm", "share_of_atoms": 0.667, "formation_energy_eV_per_atom": -0.504, "structure_is_by_analogy": true}, {"formula": "CaIn3", "space_group": "Pm-3m", "share_of_atoms": 0.333, "formation_energy_eV_per_atom": -0.416, "structure_is_by_analogy": true}], "energy_above_that_mixture_meV_per_atom": -58}, "notes_on_the_results": {"notes": ["The crystal lies 61 meV per atom above another structure of this formula, one from the Materials Project in space group P6_3/mmc. That structure has a formation energy of −0.594 eV per atom and 27.0 Å³ per atom, and is listed with 6 atoms in its primitive cell. On its own mesh of k-points, that structure's gap is zero in r²SCAN.", "The relaxed crystal is itself among the listed phases, one built by analogy with a form of BaIn₂.", "No lower state came from starting with parallel or opposed spins."]}, "run_times": {"relaxation_and_ground_state": ["The learned potential PET-MAD, first guess at the structure, which DFT may not use (6 atoms): 13 s on 4 vCPUs (AMD EPYC).", "r²SCAN single point, 8 runs: from 5 s (6 atoms, 192 k-points, light settings) to 42 s (12 atoms, 96 k-points, spin-polarised, light settings) on 4 vCPUs, summing to 3.5 min.", "r²SCAN single point, 2 runs (12 atoms, 96 k-points, spin-polarised, light settings): 11 to 12 s each on 16 vCPUs (Intel Xeon).", "r²SCAN relaxation (6 atoms, 256 k-points, 5 steps): 33 s on 4 vCPUs (Intel Xeon).", "r²SCAN relaxation (6 atoms, 576 k-points, 6 steps): 15 s on 16 vCPUs (Intel Xeon).", "r²SCAN single point with band energies (6 atoms, 288 k-points, bands at 224 k-points): 19 s on 16 vCPUs (Intel Xeon).", "Together these used 32 vCPU-minutes."]}}